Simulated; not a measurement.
{"formula": "V2GeC", "space_group": "P6_3/mmc", "property": "relaxed structure and ground state", "method": {"name": "r²SCAN+rVV10", "program": "dft", "in_general": "The crystal is relaxed with density functional theory in a plane-wave PAW code, using r²SCAN+rVV10, with spin. That is r²SCAN, a meta-GGA functional, with the nonlocal rVV10 term for dispersion forces. DFT starts from a learned potential's guess (PET-MAD or PET-OMat) where that lies near the starting structure, and from the starting structure too where the guess goes far. A few collinear magnetic orders are tried wherever a moment survives, and the relaxation keeps the starting symmetry unless such an order lowers it. All this is at 0 K, for perfectly ordered crystals, without zero-point energy, spin–orbit coupling or a Hubbard U."}, "structure": {"cell": {"a": 2.993, "c": 12.006}, "sites": [["V", "4f", "1/3", "2/3", 0.5891], ["Ge", "2c", "1/3", "2/3", 0.25], ["C", "2a", 0, 0, 0]], "relaxed_in": "r²SCAN+rVV10", "starting_structure": "a calculated one from the Materials Project", "before_relaxation": {"space_group": "P6_3/mmc", "cell": {"a": 3.005, "c": 12.024}, "sites": [["V", "4f", "1/3", "2/3", 0.5892], ["Ge", "2c", "1/3", "2/3", 0.25], ["C", "2a", 0, 0, 0]]}}, "values": {"volume_Å3_per_atom": 11.64, "density_g_per_cm3": 6.65, "formation_energy_eV_per_atom": -0.564, "cohesive_energy_eV_per_atom": 5.97, "band_gap_eV": 0.0, "magnetic_order": "none"}, "notes_on_the_results": {"notes": ["Relaxed V₂GeC: space group P6_3/mmc, 8 atoms in the primitive cell, 11.64 Å³ per atom, 6.65 g/cm³", "Neighbours: V has 3 C at 2.03 Å, 3 Ge at 2.59 Å and 9 V (3 at 2.75 and 6 at 2.99 Å). Ge has 6 V at 2.59 Å and 6 Ge at 2.99 Å [distorted anticuboctahedron]. C has 6 V at 2.03 Å [CV₆ octahedron, angles 85 to 95°].", "Formation energy: −0.564 eV per atom, from bcc V (space group Im-3m), Ge (space group Fd-3m) and graphite (space group P6_3/mmc).", "Magnetism: no moments. No lower state came from starting with parallel or opposed spins.", "Band gap (r²SCAN+rVV10): none, so it is a metal. The density of states at the Fermi level, averaged over about 0.1 eV, is 0.61 per eV per atom."]}, "run_times": {"this_calculation": ["r²SCAN+rVV10 single point, 9 runs (8 atoms): from 4 s (128 k-points, spin-polarised) to 14 s (432 k-points, spin-polarised, light settings) on 4 vCPUs (AMD EPYC), summing to 80 s.", "r²SCAN+rVV10 single point, 2 runs (16 atoms, 216 k-points, spin-polarised, light settings): 6 s each on 16 vCPUs (AMD EPYC).", "r²SCAN+rVV10 relaxation (8 atoms, 441 k-points, 5 steps): 5 s on 4 vCPUs (AMD EPYC).", "r²SCAN+rVV10 single point with band energies (8 atoms, 676 k-points, bands at 216 k-points): 5 s on 16 vCPUs (AMD EPYC).", "Together these used 10 vCPU-minutes."]}}